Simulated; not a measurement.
{"series": "IrCl2* + H* → IrCl* + HCl*, on the clean faces of conductors", "what_changes": "the face", "about": "These values are gathered from the members' own records, and the series may have further members that aren't given here. A pair of members is compared in the methods that have both. The methods disagree on it if two put it in opposite orders, each by more than any stated margin, and it's otherwise too close to tell if one is within that margin. Signs are counted likewise. A percentage is null where the mean size is within the margin. Agreement between methods doesn't show that they're right.", "quantities": [{"quantity": "the reaction's energy, in eV", "methods_and_checks": ["Plane-wave PAW DFT. rev-vdW-DF2 made the structures and vibrations, from starts that learned potentials proposed, and r²SCAN+rVV10, optB88-vdW and RPBE are single points on those structures. optB88-vdW is close kin to rev-vdW-DF2, so their agreement shows little, and RPBE has no dispersion, so it binds large fragments too weakly. A star marks what is adsorbed. Each fragment is alone in its cell on a clean face, where a film that grows is crowded and rough. Energies are electronic, with no zero-point energy unless they say so. Against 9 binding energies of H, O and small molecules on Ru, Rh and Ir, derived from measurements, the mean absolute error was 0.33 eV (29% of the mean size) in rev-vdW-DF2, 0.49 (43%) in r²SCAN+rVV10, 0.33 (29%) in optB88-vdW and 0.29 (25%) in RPBE. In rev-vdW-DF2, all of them were too strong. RPBE's error is mostly that of NH₃ and two alkanes, which it binds too weakly or not at all. In rev-vdW-DF2, 7 differences between them of over 0.2 eV (0.61 on average) were 25% off, and 100% had the right sign. So rev-vdW-DF2 missed our pass mark (0.2 eV and 25%, with differences under 50% off and 85% right in sign). Trends between faces are barely tested. No measured case had a halogen, a precursor or a large ligand, or was on Mo or a compound. In all 26 whole reactions that were checked against tabulated enthalpies (of metal halides, carbonyls and RuO₄), all four methods put the way from the gaseous precursor to the film too far uphill, by a mean 1.6 to 1.9 eV a molecule (47% to 57% of the mean size). Their spread doesn't show this error, and how it's shared among the steps is unknown."], "members": [{"member": "Ir(111)", "note": "IrCl2* is 0.15 eV higher in rev-vdW-DF2 in the lowest pose found with no bond past the usual limit.", "rev-vdW-DF2": 0.95, "r²SCAN+rVV10": 1.07, "optB88-vdW": 0.95, "RPBE": 0.79}, {"member": "IrSi(011)", "rev-vdW-DF2": 0.85, "r²SCAN+rVV10": 1.08, "optB88-vdW": 0.71, "RPBE": 0.68}], "agreement": {"margin": 0.05, "all methods but RPBE": {"on_each_member's_sign": {"agree": 2, "disagree": 0}, "on_each_pair's_order": {"agree": 0, "disagree": 0, "too_close_to_tell": 1}}, "all methods": {"on_each_member's_sign": {"agree": 2, "disagree": 0}, "on_each_pair's_order": {"agree": 0, "disagree": 0, "too_close_to_tell": 1}}, "r²SCAN+rVV10 against rev-vdW-DF2": {"on_each_member's_sign": {"agree": 2, "disagree": 0}, "on_each_pair's_order": {"agree": 0, "disagree": 0, "too_close_to_tell": 1}, "mean_difference": 0.175, "mean_absolute_difference_as_percent_of_the_mean_size": 19.4, "mean_absolute_difference_in_changes_between_members_as_percent_of_their_mean_size": 110.0}, "optB88-vdW against rev-vdW-DF2": {"on_each_member's_sign": {"agree": 2, "disagree": 0}, "on_each_pair's_order": {"agree": 1, "disagree": 0}, "mean_difference": -0.07, "mean_absolute_difference_as_percent_of_the_mean_size": 7.8, "mean_absolute_difference_in_changes_between_members_as_percent_of_their_mean_size": 140.0}, "RPBE against rev-vdW-DF2": {"on_each_member's_sign": {"agree": 2, "disagree": 0}, "on_each_pair's_order": {"agree": 1, "disagree": 0}, "mean_difference": -0.165, "mean_absolute_difference_as_percent_of_the_mean_size": 18.3, "mean_absolute_difference_in_changes_between_members_as_percent_of_their_mean_size": 10.0}}}, {"quantity": "the barrier, as the rise from the reactants to the highest of them, the top and the products, in eV", "methods_and_checks": ["Plane-wave PAW DFT. rev-vdW-DF2 made the structures and vibrations, from starts that learned potentials proposed, and r²SCAN+rVV10, optB88-vdW and RPBE are single points on those structures. optB88-vdW is close kin to rev-vdW-DF2, so their agreement shows little, and RPBE has no dispersion, so it binds large fragments too weakly. A star marks what is adsorbed. Each fragment is alone in its cell on a clean face, where a film that grows is crowded and rough. Energies are electronic, with no zero-point energy unless they say so. Against 15 barriers of small molecules on Ru, Rh, Ir and NiAl, derived from measurements (three are those of functionals that match molecular beams, one of them RPBE), the mean absolute error was 0.41 eV (46% of the mean size) in rev-vdW-DF2, 0.50 (55%) in r²SCAN+rVV10, 0.35 (39%) in optB88-vdW and 0.16 (18%) in RPBE. On average rev-vdW-DF2 put the 7 from the gas 0.56 eV (77%) too low, the 5 splittings on the surface 0.29 eV (31%) too low and the 3 recombinations 0.28 eV (22%) too high. In rev-vdW-DF2, 29 differences between them of over 0.2 eV (0.87 on average) were 58% off, and 86% had the right sign. So rev-vdW-DF2 missed our pass mark (0.2 eV and 25%, with differences under 50% off and 85% right in sign). RPBE met it. Trends between faces are barely tested. No measured case had a halogen, a precursor or a large ligand, or was on Mo or a silicide. In all 26 whole reactions that were checked against tabulated enthalpies (of metal halides, carbonyls and RuO₄), all four methods put the way from the gaseous precursor to the film too far uphill, by a mean 1.6 to 1.9 eV a molecule (47% to 57% of the mean size). Their spread doesn't show this error, and how it's shared among the steps is unknown."], "members": [{"member": "Ir(111)", "note": "IrCl2* is 0.15 eV higher in rev-vdW-DF2 in the lowest pose found with no bond past the usual limit.", "rev-vdW-DF2": 1.01, "r²SCAN+rVV10": 1.17, "optB88-vdW": 0.98, "RPBE": 0.79}, {"member": "IrSi(011)", "rev-vdW-DF2": 1.17, "r²SCAN+rVV10": 1.3, "optB88-vdW": 1.07, "RPBE": 0.77}], "agreement": {"margin": 0.05, "all methods but RPBE": {"on_each_member's_sign": {"agree": 2, "disagree": 0}, "on_each_pair's_order": {"agree": 1, "disagree": 0}}, "all methods": {"on_each_member's_sign": {"agree": 2, "disagree": 0}, "on_each_pair's_order": {"agree": 0, "disagree": 0, "too_close_to_tell": 1}}, "r²SCAN+rVV10 against rev-vdW-DF2": {"on_each_member's_sign": {"agree": 2, "disagree": 0}, "on_each_pair's_order": {"agree": 1, "disagree": 0}, "mean_difference": 0.145, "mean_absolute_difference_as_percent_of_the_mean_size": 13.3, "mean_absolute_difference_in_changes_between_members_as_percent_of_their_mean_size": 18.7}, "optB88-vdW against rev-vdW-DF2": {"on_each_member's_sign": {"agree": 2, "disagree": 0}, "on_each_pair's_order": {"agree": 1, "disagree": 0}, "mean_difference": -0.065, "mean_absolute_difference_as_percent_of_the_mean_size": 6.0, "mean_absolute_difference_in_changes_between_members_as_percent_of_their_mean_size": 43.7}, "RPBE against rev-vdW-DF2": {"on_each_member's_sign": {"agree": 2, "disagree": 0}, "on_each_pair's_order": {"agree": 0, "disagree": 0, "too_close_to_tell": 1}, "mean_difference": -0.31, "mean_absolute_difference_as_percent_of_the_mean_size": 28.4, "mean_absolute_difference_in_changes_between_members_as_percent_of_their_mean_size": 112.5}}}]}